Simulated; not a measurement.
{"formula": "Pt12ZnSn3", "space_group": "P4/mmm", "property": "Bader charges", "method": {"name": "r²SCAN, with Bader's analysis of the density", "program": "our DFT code", "known_error": "In our tests on over 100 crystals, our DFT code's and VASP's mean charges of an element differed by 0.01 e in the median, and by about 0.3 e at most, in perchlorates, where our DFT code's match a calculation with all the electrons."}, "notes": ["Sites are numbered by element in the order of the structure's list, and are given only where an element's atoms differ by 0.05 e or more.", "A Bader charge is not an oxidation state: in a salt it's usually smaller, and in an alloy it also counts how the atoms share the space.", "Our own script averages the atoms' charges, and gives any maximum of the density on a bond between two like atoms of a non-metal or metalloid to those atoms.", "Electrons between the atoms, as in an electride, count as an atom's unless the density has a maximum there.", "The values leave out spin–orbit coupling."], "structure": {"cell": {"a": 3.992, "c": 15.975}, "sites": [["Pt", "1a", 0, 0, 0], ["Pt", "1b", 0, 0, 0.5], ["Pt", "2g", 0, 0, 0.2474], ["Pt", "4i", 0, 0.5, 0.1181], ["Pt", "4i", 0, 0.5, 0.3729], ["Zn", "1c", 0.5, 0.5, 0], ["Sn", "1d", 0.5, 0.5, 0.5], ["Sn", "2h", 0.5, 0.5, 0.2418]], "relaxed_in": "r²SCAN", "starting_structure": "a calculated one from the Alexandria database"}, "values": {"mean_charges_e": {"Pt": -0.38, "Zn": 0.79, "Sn": 1.25}, "charges_of_unlike_sites_e": {"Pt1": -0.22, "Pt2": -0.43, "Pt3": -0.44, "Pt4": -0.36, "Pt5": -0.39}, "mean_basin_volumes_Å3": {"Pt": 17.0, "Zn": 9.9, "Sn": 13.4}}, "ground_state": {"method": "r²SCAN", "program": "our DFT code", "energy_above_hull_meV_per_atom": 0, "magnetic_order": "none"}, "notes_on_the_results": {"notes": ["The remaining notes are on the crystal's structure and ground state.", "Spin–orbit coupling takes the ground state's density of states at the Fermi level from 0.47 to 0.37 per eV per atom."]}, "run_times": {"this_property": ["Our DFT code, r²SCAN single point with Bader charges (16 atoms, 864 k-points): 29 s on 16 vCPUs (AMD EPYC)."]}}